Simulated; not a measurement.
{"formula": "SrNi3As2", "space_group": "C2/m", "property": "electric field gradients and quadrupole couplings", "method": {"name": "r²SCAN", "program": "our DFT code", "known_error": "In our tests on 74 crystals, 83 quadrupole couplings of various elements lay typically 10% from the measured ones, and within 25% four times in five, though small ones can be far off."}, "notes": ["The gradients are for atoms at rest. Vzz is the tensor's principal value of largest size. A coupling is the size of eQVzz/h, for the isotope's tabulated quadrupole moment Q (Stone, IAEA, INDC(NDS)-0833, 2021). A site's number counts its element's sites in the structure's order."], "caution": "Some of these results are doubtful; see the notes after them.", "values": {"sites": {"Sr": {"Vzz_1e21_V_per_m2": -2.52, "asymmetry": 0.04, "isotope": "87Sr", "quadrupole_coupling_size_MHz": 18.6, "highest_NQR_line_MHz": 3.1}, "Ni1": {"Vzz_1e21_V_per_m2": -2.6, "asymmetry": 0.91, "isotope": "61Ni", "quadrupole_coupling_size_MHz": 10.2, "highest_NQR_line_MHz": 5.75}, "Ni2": {"Vzz_1e21_V_per_m2": 1.08, "asymmetry": 0.42, "isotope": "61Ni", "quadrupole_coupling_size_MHz": 4.21, "highest_NQR_line_MHz": 2.17}, "Ni3": {"Vzz_1e21_V_per_m2": 1.45, "asymmetry": 0.87, "isotope": "61Ni", "quadrupole_coupling_size_MHz": 5.67, "highest_NQR_line_MHz": 3.17}, "As1": {"Vzz_1e21_V_per_m2": -4.0, "asymmetry": 0.83, "Vzz_axis": "at 21° to its shortest bond (to Ni)", "isotope": "75As", "quadrupole_coupling_size_MHz": 30.1, "highest_NQR_line_MHz": 16.7}, "As2": {"Vzz_1e21_V_per_m2": 12.6, "asymmetry": 0.28, "Vzz_axis": "at 59° to its shortest bond (to Ni)", "isotope": "75As", "quadrupole_coupling_size_MHz": 94.4, "highest_NQR_line_MHz": 47.8}}}, "structure": {"cell": {"a": 15.043, "b": 3.872, "c": 7.452, "beta": 113.59}, "sites": [["Sr", "4i", 0.1463, 0, 0.0605], ["Ni", "4i", 0.0453, 0, 0.3944], ["Ni", "4i", 0.3126, 0, 0.5495], ["Ni", "4i", 0.4119, 0, 0.3544], ["As", "4i", 0.1897, 0, 0.6685], ["As", "4i", 0.4745, 0, 0.7815]], "relaxed_in": "r²SCAN", "starting_structure": "a calculated one from the Alexandria database"}, "ground_state": {"method": "r²SCAN", "program": "our DFT code", "energy_above_hull_meV_per_atom": 47, "magnetic_order": "none"}, "notes_on_the_results": {"notes": ["By Löwdin's projections, As1's p orbital along the axis of Vzz holds 1.32 electrons, and the two across it 1.28 each on average; As2's p orbital along the axis of Vzz holds 1.17 electrons, and the two across it 1.33 each on average. These counts move charge from anions to cations, so they compare only between sites with like neighbours, and to about 0.03 electron. In our tests an imbalance of under 0.2 electron followed the gradient poorly.", "The gradient at Ni1, Ni2 and Ni3 is less sure than the known error says. In our repeats of gradients over 0.3 × 10²¹ V/m² that passed our other checks, our DFT code's and VASP's sizes differed by over a quarter at 17 of 48 sites of Ni and 12 of 44 of Ir, against 4% of all others.", "At Sr, Ni1, Ni2 and Ni3, a coarser mesh of k-points may change the gradient by up to a quarter, or by 0.04 × 10²¹ V/m² where it is small.", "Where the asymmetry is near 1, Vzz's sign and axis say little."]}, "run_times": {"this_property": ["Our DFT code, r²SCAN single point with electric field gradients, 2 runs (12 atoms): 21 s (525 k-points) and 37 s (1,080 k-points) on 16 vCPUs (AMD EPYC).", "Our DFT code, r²SCAN single point (12 atoms, 525 k-points): 27 s on 16 vCPUs (AMD EPYC).", "Together these used 23 vCPU-minutes."]}}